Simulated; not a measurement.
{"material": "amorphous SiO₂/largely crystalline HfO₂ with an oxide layer of 50% Ce and 50% Zr", "family": "dipole layers between amorphous silica and largely crystalline hafnia", "design": {"dopant": "Ce", "codopant": "Zr", "share": 50}, "added_cations_1e14_per_cm2": {"Ce": 3.63, "Zr": 3.63}, "method": "Learned potentials made this structure. NEP89 quenched the two films, and PET-MAD relaxed them, and then, with every mass set to 25 u, melted the middle of the stack at 5000 K, held it at 3200 K for 4.5 ps, cooled it to 1400 K in 9 ps and then to 100 K, and relaxed it. r²SCAN at 500 eV (PAW, Γ point, dipole correction) then relaxed it for up to 12 steps, towards 0.12 eV/Å. Atoms tagged 0 stayed where the potentials put them, and those tagged 2 moved as one body. The undoped stacks' and crystalline oxides' values were calculated beforehand in the DFT code, with the same PAW files. A threshold shift is the vacuum step of a blank, which is the same stack with a layer of HfO₂, less this stack's.", "check_against_measurements": "This method missed its check: for six elements, differences between mean shifts were 0.32 V off, where 0.25 was allowed and predicting no change gives 0.44. That supports a large change's direction, and not its size. The other quantities are unchecked. No measured shift was compared for Ce. No measured shift was compared for Zr.", "limits": "There is no silicon channel, gate metal or fixed charge, and the layer was put at the interface by hand. The potentials have no explicit long-range electrostatics. PET-MAD's energies favour large dipoles more than r²SCAN's do, so it probably exaggerates differences between layers. The slab's free faces can set its gap. The melt's height is fixed by an assumed volume for each oxide, which the added thickness mostly repeats.", "note": "This is one small glass. Its step scatters from glass to glass by 0.6 to 1.2 V, depending on the layer, so only the mean of many is a prediction. A state's shares are as the DFT code divides it among the atoms, and another division would give other shares.", "zero_of_the_shifts": "The blank only adds HfO₂ to HfO₂, which should shift nothing, yet its vacuum step lies 0.26 ± 0.05 V from that of the stack with no layer, for an unknown cause. So the zero of these shifts is unsure by about that much, and those from the blank were mostly more negative than the measured ones.", "threshold_shift_of_all_cells_V": {"mean": -0.404, "standard_error": 0.06, "cells": 124, "mean_from_the_stack_with_no_layer": -0.144}, "r2SCAN": {"vacuum_step_hafnia_less_silica_eV": -1.244, "slab_gap_eV": 1.134, "highest_filled_state_shares": {"Si": 0.0, "O": 0.94, "Hf": 0.04, "Ce": 0.01, "Zr": 0.0}, "lowest_empty_state_shares": {"Si": 0.0, "O": 0.04, "Hf": 0.0, "Ce": 0.96, "Zr": 0.0}, "threshold_shift_V": -0.382, "largest_force_left_eV_per_angstrom": 0.117, "dopants": {"Ce": {"effective_coordination_number": 5.34, "oxygen_bond_angstrom": 2.282, "share_of_its_oxygens_on_Si": 0.45, "share_of_its_oxygens_on_Hf": 0.35}, "Zr": {"effective_coordination_number": 5.07, "oxygen_bond_angstrom": 2.064, "share_of_its_oxygens_on_Si": 0.6, "share_of_its_oxygens_on_Hf": 0.2}}, "Si_O_Si_bridges": 39, "oxygens_on_one_Si": 18, "O_O_bonds": 0}, "structure_from_the_learned_potentials": {"cell_angstrom": [10.5, 10.5, 29.0], "elements": "Si Si O O Si O O Si O Si Si Si O O O O Si Si O O O O Si O O O O O Si O Si O O O O O Si O Si O Si O O O O O O O O O Si O Si Si Si Si O Si O O O O O Si Si O O O O O O Si O O O O O O Hf O O O O O Hf O O Hf O Hf O O Hf O O O Hf Hf O Hf Hf O O Hf O O O O Hf Hf O Hf Hf Hf O O O O Hf O O O O O O O Hf O Hf Hf O O Hf O O O O Hf Hf Hf O Hf O O O Ce O Zr O O Zr O O Zr O Ce Ce Ce O O O O Zr O O O O O", "tags": "100111101110010111010010101001011010100111000111111010001110000100111010112212212112222221111121121222211212222121211112221111112122212121211122111111111111111111111111", "positions_angstrom": [[6.964, 1.813, 15.167], [10.06, 7.42, 6.195], [2.42, 7.739, 7.333], [3.544, 7.957, 9.624], [3.703, 9.089, 16.652], [0.679, 3.39, 9.387], [6.759, 4.821, 10.643], [6.4, 3.985, 6.741], [5.301, 9.71, 10.069], [2.867, 1.409, 11.906], [6.004, 0.808, 12.349], [7.18, 6.887, 5.889], [9.618, 8.591, 7.247], [0.5, 8.736, 12.701], [2.889, 2.609, 8.258], [0.545, 9.868, 10.096], [10.243, 3.43, 10.686], [7.832, 4.536, 9.488], [6.654, 5.325, 5.799], [10.495, 4.941, 11.296], [2.307, 5.9, 5.538], [6.117, 7.909, 5.158], [4.313, 8.688, 10.836], [0.992, 3.598, 6.732], [4.116, 4.159, 9.928], [8.722, 7.001, 5.329], [0.026, 7.472, 10.496], [6.251, 1.048, 8.305], [8.091, 9.01, 7.612], [5.227, 3.643, 12.35], [3.432, 8.661, 8.184], [3.252, 9.202, 11.886], [2.048, 0.722, 13.098], [0.709, 1.144, 8.179], [8.706, 3.3, 10.15], [4.889, 4.062, 7.311], [9.612, 6.217, 10.812], [2.571, 5.163, 8.012], [4.986, 8.916, 5.783], [9.377, 7.537, 16.331], [1.616, 0.236, 9.228], [2.421, 1.031, 10.389], [0.806, 8.001, 5.291], [0.138, 6.085, 6.956], [6.625, 2.439, 6.16], [1.181, 7.808, 15.034], [6.846, 1.014, 10.934], [1.23, 5.271, 14.068], [10.445, 2.503, 11.974], [8.821, 5.836, 9.458], [4.566, 6.628, 12.888], [2.778, 10.134, 8.176], [10.332, 8.92, 11.219], [1.266, 2.675, 8.066], [3.678, 4.028, 8.378], [6.469, 0.862, 6.68], [3.593, 7.398, 13.929], [3.912, 4.104, 11.534], [0.002, 4.338, 19.84], [7.447, 4.266, 7.941], [7.717, 10.283, 6.624], [4.834, 8.659, 7.389], [3.55, 8.438, 5.096], [6.571, 0.114, 9.603], [1.484, 5.181, 6.786], [7.299, 7.582, 7.374], [3.61, 5.591, 12.095], [7.737, 9.573, 9.098], [1.025, 5.427, 16.686], [5.354, 0.035, 5.756], [4.461, 1.145, 12.063], [2.321, 7.546, 5.719], [2.765, 2.59, 18.416], [7.821, 1.021, 20.194], [3.804, 4.421, 23.852], [6.249, 7.916, 23.9], [2.67, 0.654, 20.327], [6.569, 6.164, 22.088], [7.686, 0.916, 22.368], [6.19, 9.8, 12.859], [3.848, 6.16, 21.892], [0.758, 10.436, 17.147], [2.882, 8.091, 20.278], [9.102, 9.663, 21.891], [7.686, 4.415, 22.374], [9.056, 7.916, 23.849], [3.802, 0.916, 23.843], [2.437, 7.913, 22.37], [6.244, 0.911, 23.893], [9.822, 1.388, 16.678], [3.119, 9.851, 15.38], [10.335, 8.411, 19.431], [8.751, 9.687, 19.694], [4.12, 4.879, 15.224], [9.05, 0.918, 23.844], [7.825, 4.348, 20.27], [1.515, 4.339, 18.341], [10.35, 6.163, 23.477], [7.888, 7.846, 20.308], [2.437, 4.415, 22.374], [5.102, 9.661, 23.472], [6.568, 2.666, 22.086], [1.322, 9.664, 22.09], [5.317, 4.447, 16.753], [7.972, 8.119, 14.357], [6.248, 4.411, 23.904], [6.057, 6.196, 13.404], [9.096, 2.669, 21.892], [5.099, 6.162, 23.48], [2.434, 0.916, 22.372], [3.847, 2.672, 21.893], [10.011, 6.348, 19.988], [7.689, 7.913, 22.373], [4.256, 2.963, 19.758], [1.318, 6.163, 22.083], [3.486, 5.155, 17.784], [8.53, 1.432, 15.18], [8.76, 6.177, 18.588], [9.27, 2.696, 19.709], [9.054, 4.421, 23.85], [3.85, 9.661, 21.887], [1.317, 2.664, 22.082], [6.436, 9.643, 18.742], [6.551, 3.364, 15.466], [2.68, 4.391, 20.256], [0.32, 2.591, 18.076], [1.615, 0.929, 18.719], [5.225, 7.489, 19.585], [10.349, 9.663, 23.479], [3.578, 6.259, 19.664], [0.999, 7.911, 23.9], [0.993, 0.916, 23.901], [5.099, 2.664, 23.478], [5.466, 2.874, 18.043], [0.997, 4.412, 23.9], [8.313, 2.263, 17.949], [3.806, 7.914, 23.842], [4.451, 9.511, 19.832], [10.348, 2.664, 23.476], [6.853, 6.057, 19.416], [8.685, 10.062, 17.63], [6.59, 1.151, 18.335], [6.573, 9.662, 22.08], [9.096, 6.166, 21.891], [5.234, 8.6, 16.384], [0.606, 8.05, 17.396], [6.635, 1.753, 13.522], [0.349, 3.465, 13.749], [5.234, 7.607, 11.663], [1.37, 6.338, 19.063], [2.59, 6.05, 15.54], [6.336, 0.764, 16.273], [6.372, 5.941, 17.452], [7.289, 8.172, 12.541], [10.307, 0.804, 19.74], [7.266, 8.68, 16.532], [9.947, 6.756, 14.311], [7.121, 4.308, 12.759], [5.134, 1.075, 19.823], [3.485, 9.953, 18.056], [2.884, 7.69, 16.953], [0.466, 2.398, 15.347], [2.279, 9.238, 13.649], [8.752, 9.148, 11.552], [5.188, 4.825, 19.852], [2.715, 3.072, 11.994], [9.128, 4.503, 13.937], [8.608, 6.496, 12.097]]}, "structure_after_r2SCAN": {"cell_angstrom": [10.5, 10.5, 29.0], "elements": "Si Si O O Si O O Si O Si Si Si O O O O Si Si O O O O Si O O O O O Si O Si O O O O O Si O Si O Si O O O O O O O O O Si O Si Si Si Si O Si O O O O O Si Si O O O O O O Si O O O O O O Hf O O O O O Hf O O Hf O Hf O O Hf O O O Hf Hf O Hf Hf O O Hf O O O O Hf Hf O Hf Hf Hf O O O O Hf O O O O O O O Hf O Hf Hf O O Hf O O O O Hf Hf Hf O Hf O O O Ce O Zr O O Zr O O Zr O Ce Ce Ce O O O O Zr O O O O O", "tags": "100111101110010111010010101001011010100111000111111010001110000100111010112212212112222221111121121222211212222121211112221111112122212121211122111111111111111111111111", "positions_angstrom": [[7.433, 2.087, 14.909], [10.06, 7.42, 6.195], [2.42, 7.739, 7.333], [3.63, 7.925, 9.596], [4.239, 9.368, 16.359], [0.601, 3.42, 9.316], [6.789, 5.093, 10.55], [6.4, 3.985, 6.741], [5.351, 9.771, 9.999], [3.032, 1.487, 11.86], [6.19, 0.889, 12.292], [7.18, 6.887, 5.889], [9.618, 8.591, 7.247], [0.7, 8.705, 12.677], [2.889, 2.609, 8.258], [0.687, 9.983, 10.173], [10.276, 3.533, 10.666], [7.86, 4.693, 9.439], [6.654, 5.325, 5.799], [10.66, 5.049, 11.184], [2.307, 5.9, 5.538], [6.117, 7.909, 5.158], [4.449, 8.69, 10.75], [0.992, 3.598, 6.732], [4.176, 4.15, 9.902], [8.722, 7.001, 5.329], [0.16, 7.579, 10.393], [6.251, 1.048, 8.305], [8.091, 9.01, 7.612], [5.475, 3.71, 12.238], [3.432, 8.661, 8.184], [3.402, 9.281, 11.765], [2.16, 0.79, 13.002], [0.709, 1.144, 8.179], [8.675, 3.505, 10.296], [4.889, 4.062, 7.311], [9.758, 6.314, 10.687], [2.571, 5.163, 8.012], [4.986, 8.916, 5.783], [9.888, 7.937, 16.158], [1.7, 0.314, 9.237], [2.56, 1.155, 10.343], [0.806, 8.001, 5.291], [0.138, 6.085, 6.956], [6.625, 2.439, 6.16], [1.644, 7.97, 14.938], [6.973, 1.056, 10.853], [1.646, 5.501, 13.864], [10.555, 2.618, 11.932], [8.956, 5.897, 9.342], [4.853, 6.694, 12.791], [2.778, 10.134, 8.176], [10.494, 8.975, 11.225], [1.266, 2.675, 8.066], [3.678, 4.028, 8.378], [6.469, 0.862, 6.68], [3.95, 7.547, 13.817], [4.108, 4.165, 11.512], [0.578, 4.679, 19.553], [7.447, 4.266, 7.941], [7.717, 10.283, 6.624], [4.834, 8.659, 7.389], [3.55, 8.438, 5.096], [6.641, 0.131, 9.572], [1.484, 5.181, 6.786], [7.299, 7.582, 7.374], [3.864, 5.67, 12.032], [7.795, 9.571, 9.104], [1.464, 5.639, 16.45], [5.354, 0.035, 5.756], [4.627, 1.233, 12.065], [2.321, 7.546, 5.719], [3.355, 2.914, 18.071], [8.421, 1.356, 19.888], [4.432, 4.782, 23.533], [6.877, 8.277, 23.581], [3.268, 1.036, 19.992], [7.197, 6.525, 21.769], [8.314, 1.277, 22.049], [6.38, 9.891, 12.827], [4.476, 6.522, 21.573], [1.232, 10.714, 16.884], [3.466, 8.44, 19.95], [9.731, 10.024, 21.572], [8.314, 4.776, 22.055], [9.685, 8.277, 23.53], [4.431, 1.278, 23.524], [3.065, 8.274, 22.051], [6.872, 1.272, 23.574], [10.288, 1.688, 16.431], [3.538, 10.078, 15.12], [10.979, 8.738, 19.162], [9.481, 10.077, 19.448], [4.606, 5.094, 14.931], [9.678, 1.279, 23.525], [8.426, 4.696, 19.955], [2.063, 4.62, 18.082], [10.979, 6.524, 23.158], [8.497, 8.222, 19.969], [3.066, 4.776, 22.055], [5.73, 10.022, 23.152], [7.196, 3.027, 21.767], [1.951, 10.025, 21.771], [5.859, 4.778, 16.456], [8.24, 8.131, 14.32], [6.876, 4.772, 23.584], [6.365, 6.304, 13.277], [9.724, 3.03, 21.573], [5.728, 6.523, 23.16], [3.062, 1.277, 22.053], [4.475, 3.033, 21.574], [10.584, 6.684, 19.676], [8.317, 8.274, 22.054], [4.838, 3.279, 19.428], [1.946, 6.524, 21.764], [4.014, 5.476, 17.414], [9.015, 1.779, 14.899], [9.312, 6.526, 18.278], [9.844, 3.047, 19.412], [9.683, 4.782, 23.53], [4.478, 10.022, 21.568], [1.945, 3.025, 21.763], [6.807, 9.957, 18.378], [7.049, 3.683, 15.087], [3.283, 4.733, 19.926], [0.879, 2.88, 17.82], [2.224, 1.255, 18.374], [5.805, 7.802, 19.24], [10.978, 10.024, 23.16], [4.139, 6.614, 19.318], [1.627, 8.272, 23.58], [1.621, 1.277, 23.582], [5.727, 3.025, 23.16], [6.058, 3.213, 17.719], [1.626, 4.773, 23.581], [8.867, 2.64, 17.658], [4.434, 8.276, 23.523], [5.008, 9.868, 19.507], [10.976, 3.025, 23.158], [7.418, 6.387, 19.135], [9.1, 10.473, 17.431], [7.171, 1.44, 18.038], [7.201, 10.023, 21.761], [9.724, 6.527, 21.572], [5.763, 8.947, 16.031], [1.229, 8.4, 17.141], [6.961, 1.882, 13.334], [0.792, 3.669, 13.555], [5.45, 7.683, 11.559], [1.947, 6.665, 18.747], [3.082, 6.247, 15.386], [6.796, 1.118, 16.032], [6.938, 6.32, 17.106], [7.49, 8.257, 12.533], [10.927, 1.119, 19.456], [7.764, 8.734, 16.484], [10.34, 6.837, 14.227], [7.381, 4.423, 12.607], [5.723, 1.42, 19.516], [3.969, 10.27, 17.736], [3.49, 7.943, 16.739], [0.999, 2.68, 15.166], [2.534, 9.347, 13.538], [8.937, 9.252, 11.575], [5.765, 5.162, 19.459], [2.887, 3.166, 12.045], [9.586, 4.774, 13.86], [8.758, 6.572, 11.963]]}, "run_times": ["melt and quench of 2 cells with the learned potential PET-MAD, 64 runs (168 atoms): 3,961 to 6,236 s each on 4 vCPUs (AMD EPYC, Intel Xeon).", "r²SCAN relaxation, 126 runs (168 atoms): 419 to 7,261 s each on 16 vCPUs (AMD EPYC, Intel Xeon).", "HSE06 single point, 4 runs (168 atoms): 572 to 2,660 s each on 16 vCPUs (AMD EPYC, Intel Xeon).", "r²SCAN relaxation, with no result as it passed its time limit: 21,604 s on 16 vCPUs (AMD EPYC)."]}